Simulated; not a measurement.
{"formula": "Mn2VS6", "space_group": "C2/m", "property": "magnetic ground state among collinear orders", "method": {"name": "r²SCAN+rVV10", "program": "dft", "known_error": "On metals of V to Ni other than oxides and halides in our tests, it told rightly whether a magnet has a net moment or is an antiferromagnet in 82 of 96, made strong magnets' net moments 14% too large on average, and gave moments to 13 of 22 that have no magnetic order. Its competing phases and elements may have used one too. Put on one zero, their energies agreed within 0.13 meV per atom in nine of ten, but about one magnetic run in fifty ended in another state."}, "notes": ["The moments are spins alone, and a site's is that within a sphere whose radius is about 0.4 of its atom's shortest bond.", "A label such as S2 counts that element's sites, in the structure's order.", "Without a U, r²SCAN+rVV10 can turn an insulating sulfide or selenide with moments into a metal, as r²SCAN did GaV₄S₈ in our tests, though most such metals had no gap in HSE06 either.", "r²SCAN+rVV10 can give a metal moments that are too large, or that the real one lacks, and can choose the wrong order."], "caution": "Some of these results are doubtful; see the notes after them.", "structure": {"cell": {"a": 15.061, "b": 3.283, "c": 6.98, "beta": 108.53}, "sites": [["Mn", "4i", 0.3358, 0, 0.6735], ["V", "2a", 0, 0, 0], ["S", "4i", 0.1663, 0, 0.0937], ["S", "4i", 0.1721, 0, 0.567], ["S", "4i", 0.4976, 0, 0.7542]], "relaxed_in": "r²SCAN+rVV10", "starting_structure": "a calculated one from the Alexandria database"}, "values": {"magnetic_order": "antiferromagnetic", "kind_of_order_is_decided_in_this_method": false, "net_moment_μB_per_formula_unit": 0.0, "site_moments_μB": {"Mn": [2.8, -2.8], "V": [1.06, -1.06], "S2": [0.09, -0.09], "S3": [0.04, -0.04]}, "list_of_orders": [{"order": "the ground state's order (spins opposed in all of the Mn–V pairs at 3.23 Å, none of the Mn–Mn pairs at 3.35 Å and all at 6.14 Å)", "energy_meV_per_magnetic_atom": -1.8}, {"order": "Mn opposed to V (spins opposed in all of the Mn–V pairs at 3.23 Å, none of the Mn–Mn pairs at 3.35 Å and none at 6.14 Å)", "energy_meV_per_magnetic_atom": 0}, {"order": "spins opposed in half of the Mn–V pairs at 3.23 Å, all of the Mn–Mn pairs at 3.35 Å and all at 6.14 Å", "energy_meV_per_magnetic_atom": 19.9}]}, "ground_state": {"method": "r²SCAN+rVV10", "program": "dft", "energy_above_hull_meV_per_atom": 35}, "notes_on_the_results": {"notes": ["By their coarse meshes of k-points, the list's energies can be several meV off.", "The magnetic order is undecided, since the lowest states are too close to rank with confidence. One of them has a net moment of 1.1 μB per formula unit, and the values are for another. Spins are opposed in all of the Mn–V pairs at 3.23 Å and in none of the Mn–Mn pairs at 3.28 Å.", "This is the lowest state found from 20 collinear starts. The list's distances and energies, per Mn or V atom, are from rougher runs with fewer k-points, on the structure relaxed from parallel spins. With the two compared states relaxed and with the full k-points, this state lies 1.8 meV per Mn or V atom below the state that parallel spins led to. Some spins of a parallel start turned over by themselves, so there is no relaxed parallel state to compare with. The list leaves out further states, from +21 up."]}}